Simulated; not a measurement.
{"subject": "Diffusion of one B adatom on Pt(100)", "series": ["Adatoms on Pt(100), in which the adatom changes", "B adatoms on metals' fcc (100) faces, in which the substrate's metal changes"], "substrate": "The cell has Pt₈₀ and one adatom, in 11.10 × 11.10 Å at 90°, and is 23.4 Å high. It was cut from the fcc crystal (a = 3.926 Å in r²SCAN+rVV10), with close-packed rows along x, and its lowest 32 atoms are held. The clean slab was relaxed in each semilocal method, also from one random shake, which found nothing lower by over 0.02 eV. No other reconstruction was tried, whatever the real face does.", "method": {"r²SCAN+rVV10": "Plane-wave PAW in the DFT code, with a cutoff of 570 eV (the middle of a smooth one), 3 × 3 k-points centred on Γ, Gaussian smearing of 0.15 eV extrapolated to zero, and a dipole correction. Sites and saddles were run without spin, unless a test of each found a lower magnetic state. Each site and saddle is converged to 0.03 eV/Å on DFT's own forces, and each saddle's DFT curvature along its path is negative or nearly zero, unless a doubt says otherwise. Forces had an SCF tolerance of 1e-6 eV an atom, which is looser than the default. Each energy had the default, and the program's search for lower electronic states.", "PBEsol": "Converged in the same way at its own lattice constant (-0.2%), with a cutoff of 420 eV. Its points began at r²SCAN+rVV10's, and it had no search of its own for other sites or paths.", "RPBE": "Converged in the same way at its own lattice constant (+1.7%), with a cutoff of 420 eV. Its points began at r²SCAN+rVV10's, and it had no search of its own for other sites or paths.", "search": "The learned potential PET-MAD-S v1.6.0, corrected to this case's 10 r²SCAN+rVV10 points, proposed the structures. From 5 unlike places it found 1 site and traced 2 paths between sites. Exchange with the surface's atoms isn't covered. Every energy here is DFT's, but which sites a saddle joins, and the stability of each point in other directions, rest on that corrected potential.", "left_out": "The energies have no zero-point or thermal part, and no spin–orbit coupling. The cell is neutral, and the surface has no defects but those named."}, "known_errors": ["Against 87 measured barriers on flat faces, mostly of metals, r²SCAN+rVV10's median error is 26% (0.08 eV), more often too high than too low, which misses our mark of 20%. Between cases that share an adatom or a substrate and differ by over 0.1 eV, it has the right order in 169 of 186 pairs, with a mean error of 47% of the mean difference. The measurements have errors too, and those of different laboratories sometimes differ severalfold. On the 67 that all three have, the median errors are 25% in r²SCAN+rVV10, 26% in PBEsol and 19% in RPBE.", "Against 26 measured adsorption energies of metal atoms, nearly all on metals, r²SCAN+rVV10's median error is 26% (0.53 eV; always guessing the measured median gives 15%), and it binds too strongly in 21. That misses our mark of 10%.", "A harder search from other starts, begun on another potential, was made for 24 random cases of this sort. It changed none of 31 barriers by over 0.03 eV, and 2 more had a value in only one of the searches. Rearranged structures are only met by chance, and it met one over 0.1 eV below the usual search's lowest in 1 of those cases. In one its lowest site was 1.6 eV (20%) higher.", "In 15 random cases on flat metals, two more layers with a finer k-mesh and more vacuum changed barriers by a mean of 0.01 eV (2% of their mean size) and at most 0.03 eV, and adsorption energies by a mean of 0.04 eV (1% or less of their mean size) and at most 0.14 eV. In 1 case the larger cell gave no barrier. In one more the two cells' lowest sites were unlike structures, 2.8 eV apart.", "In 11 random cases on flat metals, a wider cell changed barriers by a mean of 0.01 eV (3% of their mean size) and at most 0.07 eV, and adsorption energies by a mean of 0.04 eV (1% of their mean size) and at most 0.11 eV. In one more the two cells' lowest sites were unlike structures, 1.1 eV apart."], "meanings": "An adsorption energy is from the clean slab and the free atom, and is negative where the atom binds. A barrier for hopping is the highest saddle on the lowest route that was found from the adatom's lowest site to a copy of it, less that site's energy. A structure counts as rearranged, and not as a site, if an atom of the slab has left its place, or if the adatom lies over 2 Å below where it would touch the slab from above (by covalent radii).", "energies_eV": {"barrier for hopping, in the easiest direction": {"r²SCAN+rVV10": 1.414, "PBEsol": 1.573, "RPBE": 1.205}, "adsorption energy": {"r²SCAN+rVV10": -8.224, "PBEsol": -8.529, "RPBE": -7.577}}, "agreement_between_methods": ["The barrier for hopping spans 0.368 eV among these 3 methods, or 26% of their mean size.", "The adsorption energy spans 0.952 eV among these 3 methods, or 12% of their mean size.", "They agree on the sign of each energy that more than one of them gives."], "rates_per_second": {"about": "At 25, 100, 250 and 400 °C, for crossing one copy of that saddle from the site that its barrier counts from, by transition-state theory with no tunnelling or recrossing. The prefactors haven't been checked against measurements, and an error of 0.1 eV in a barrier changes a rate 49-fold at 25 °C and 5.6-fold at 400 °C.", "hopping, in the easiest direction": {"prefactor": "6.2e12, 7.8e12, 1.1e13, 1.4e13 (assumed to be kT/h, so these rates may be tenfold off or more)", "r²SCAN+rVV10": "7.8e-12, 6.2e-7, 2.6e-1, 3.6e2", "PBEsol": "1.6e-14, 4.4e-9, 7.7e-3, 2.3e1", "RPBE": "2.7e-8, 4.1e-4, 2.7e1, 1.3e4", "fastest_over_slowest": "1.7e6, 9.3e4, 3.5e3, 5.7e2"}}, "routes_in_r²SCAN+rVV10": {"barrier for hopping, in the easiest direction": "Routes of this height span the whole plane. On the corrected potential one of them has 1 move, of 2.8 Å, and advances by (0.0, 2.8) Å. At its highest saddle it is mostly the surface's atoms that move."}, "sites_and_saddles_in_r²SCAN+rVV10": {"lowest site": {"place": "a fourfold hollow", "nearest_neighbours_A": "4 Pt at 2.06, 1 Pt at 2.34", "height_over_the_clean_slab's_outermost_atom_A": 0.44, "most_displaced_atom_of_the_slab": "Pt, by 0.16 Å", "adatom's_Bader_charge_e": 0.58, "adatom's_Hirshfeld_moment_muB": 0.0, "change_in_the_work_function_eV": 0.03, "atoms_around_the_adatom_A": "B 0.00 0.00 0.00; Pt -1.44 -1.44 -0.30; Pt -1.44 1.44 -0.30; Pt 1.44 1.44 -0.30; Pt 1.44 -1.44 -0.30; Pt 0.00 0.00 -2.34; Pt 2.77 0.00 -2.34; Pt 0.00 2.77 -2.34; Pt 0.00 -2.77 -2.34; Pt -2.77 0.00 -2.34"}, "saddle of the hop": {"energy_over_the_lowest_site_eV": 1.414, "place": "beneath the surface", "nearest_neighbours_A": "2 Pt at 1.95, 2 Pt at 2.05", "height_over_the_clean_slab's_outermost_atom_A": -0.34, "most_displaced_atom_of_the_slab": "Pt, by 0.75 Å", "adatom's_Bader_charge_e": 1.14, "adatom's_Hirshfeld_moment_muB": 0.0, "change_in_the_work_function_eV": -0.06, "adatom's_rough_share_of_the_motion_along_the_path": 0.14, "atoms_around_the_adatom_A": "B 0.00 0.00 0.00; Pt 1.65 0.00 1.04; Pt -1.65 0.00 1.04; Pt 0.00 -1.38 -1.51; Pt 0.00 1.38 -1.51; Pt 1.40 -2.76 0.40; Pt 1.40 2.76 0.40; Pt -1.41 -2.76 0.40; Pt -1.41 2.76 0.40; Pt 2.73 -1.36 -1.53; Pt 2.73 1.36 -1.53; Pt -2.74 -1.36 -1.53; Pt -2.74 1.36 -1.53; Pt 1.38 0.00 -3.51; Pt -1.38 0.00 -3.51"}}, "clean_surface": {"work_function_eV": {"r²SCAN+rVV10": 5.83, "PBEsol": 5.8, "RPBE": 5.51}, "top_layer's_d_band_centre_from_the_Fermi_level_eV": {"r²SCAN+rVV10": {"Pt": -2.22}}}, "free_atom": {"moment_muB": {"r²SCAN+rVV10": 1.0, "PBEsol": 1.0, "RPBE": 1.0}}, "notes_on_the_results": {"doubts": ["The saddle of the hop lies beneath the surface."]}, "run_times": ["r²SCAN+rVV10 relaxation of a bulk metal in the DFT code (1 atoms): 10 s on 8 vCPUs (AMD EPYC).", "r²SCAN+rVV10 relaxation of a clean slab (80 atoms): 942 s on 16 vCPUs (AMD EPYC).", "search for sites and paths on the learned potential PET-MAD-S v1.6.0 (81 atoms): 145 s on 8 vCPUs (AMD EPYC).", "r²SCAN+rVV10 single points that steer the search in the DFT code, 2 runs (81 atoms): 14 to 22 s each on one H100.", "search for sites and paths on the learned potential PET-MAD-S v1.6.0, corrected to the DFT points so far, 3 runs (81 atoms): 110 to 202 s each on 8 vCPUs (AMD EPYC, Intel Xeon).", "r²SCAN+rVV10 points that settle a minimum, and its search for lower states, in the DFT code (81 atoms): 53 s on one H100.", "r²SCAN+rVV10 points that settle a saddle, and its search for lower states, in the DFT code (81 atoms): 76 s on one H100.", "r²SCAN+rVV10 single point of a clean slab, with the search for lower states, in the DFT code (80 atoms): 872 s on 16 vCPUs (AMD EPYC).", "r²SCAN+rVV10 states of a free atom in the DFT code (1 atoms): 679 s on 8 vCPUs (AMD EPYC).", "PBEsol relaxation of a bulk metal in the DFT code (1 atoms): 7 s on 8 vCPUs (AMD EPYC).", "PBEsol relaxation of a clean slab, 2 runs (80 atoms): 21 to 359 s each on 16 vCPUs (AMD EPYC).", "PBEsol single point of a clean slab, with the search for lower states, in the DFT code (80 atoms): 288 s on 16 vCPUs (AMD EPYC).", "PBEsol states of a free atom in the DFT code (1 atoms): 43 s on 8 vCPUs (AMD EPYC).", "PBEsol points that settle a minimum, and its search for lower states, in the DFT code (81 atoms): 44 s on one H100.", "PBEsol points that settle a saddle, and its search for lower states, in the DFT code (81 atoms): 33 s on one H100.", "RPBE relaxation of a bulk metal in the DFT code (1 atoms): 8 s on 8 vCPUs (AMD EPYC).", "RPBE relaxation of a clean slab, 2 runs (80 atoms): 20 to 306 s each on 16 vCPUs (AMD EPYC).", "RPBE single point of a clean slab, with the search for lower states, in the DFT code (80 atoms): 298 s on 16 vCPUs (AMD EPYC).", "RPBE states of a free atom in the DFT code (1 atoms): 189 s on 8 vCPUs (Intel Xeon).", "RPBE points that settle a minimum, and its search for lower states, in the DFT code (81 atoms): 39 s on one H100.", "RPBE points that settle a saddle, and its search for lower states, in the DFT code (81 atoms): 36 s on one H100."]}